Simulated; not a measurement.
{"formula": "BaCoSi2", "space_group": "R-3m", "property": "magnetic ground state among collinear orders", "method": {"name": "r²SCAN", "program": "dft", "known_error": "On metals of V to Ni other than oxides and halides in our tests, it told rightly whether a magnet has a net moment or is an antiferromagnet in 82 of 96, made strong magnets' net moments 14% too large on average, and gave moments to 13 of 22 that have no magnetic order. Its competing phases and elements may have used any of our builds. Put on one zero, their energies agreed within 0.13 meV per atom in nine of ten, but about one magnetic run in fifty ended in another state."}, "notes": ["The moments are spins alone, and a site's is that within a sphere whose radius is about 0.4 of its atom's shortest bond.", "r²SCAN puts the magnetic metals Cr, Fe and Co too low in energy beside many of their compounds, so one that has been made can seem unstable, most of all where that element is among its competing phases.", "Plain r²SCAN's moments in the antiferromagnetic metals that we tested were about right where the measured ones are large, but 1 to 2 μB too high where those are about 2 μB or less. Plain r²SCAN also gives moments, small or large, to many metals that have no magnetic order."], "caution": "Some of these results are doubtful; see the notes after them.", "structure": {"cell": {"a": 3.933, "c": 18.134}, "sites": [["Ba", "3a", 0, 0, 0], ["Co", "3b", 0, 0, 0.5], ["Si", "6c", 0, 0, 0.1974]], "relaxed_in": "r²SCAN", "starting_structure": "a calculated one from the Alexandria database"}, "values": {"magnetic_order": "antiferromagnetic", "kind_of_order_is_decided_in_this_method": true, "net_moment_μB_per_formula_unit": 0.0, "site_moments_μB": {"Co": [0.71, -0.71]}, "list_of_orders": [{"order": "the ground state's order (spins opposed in all of the Co–Co pairs at 6.46 Å)", "energy_meV_per_magnetic_atom": -30}, {"order": "parallel spins", "energy_meV_per_magnetic_atom": 0}, {"order": "no moments", "energy_meV_per_magnetic_atom": 22}]}, "ground_state": {"method": "r²SCAN", "program": "dft", "energy_above_hull_meV_per_atom": 88}, "notes_on_the_results": {"notes": ["By their coarse meshes of k-points, the list's energies can be several meV off.", "Another structure of this formula, one from Alexandria in space group Pmmn, lies 44 meV per atom below the crystal.", "Spins are parallel out to 3.93 Å, and opposed in all of the Co–Co pairs at 6.46 Å and in none at 6.81 Å. The spins form alternating (001) layers, 6.0 Å apart.", "This is the lowest state found from seven collinear starts. The list's distances and energies, per Co, are from rougher runs with fewer k-points, on the structure relaxed from parallel spins. With the full k-points, and relaxed only where that promised a gain, this state lies 31 meV per Co below parallel spins. Relaxing this order promised next to no gain, so its structure is the one to which the parallel start relaxed."]}}